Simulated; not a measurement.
{"formula": "La6Au5Ge", "space_group": "Immm", "property": "relaxed structure and formation energy", "method": {"name": "r²SCAN", "program": "our DFT code", "known_error": "On alloys and other crystals with few anions or none in our tests, it missed measured formation enthalpies by 0.05 eV per atom and volumes by 1.5% on average. Its competing phases and elements may have used any of our builds. Put on one zero, their energies agreed within 0.13 meV per atom in nine of ten, but about one magnetic run in fifty ended in another state."}, "notes": ["A learned potential took the relaxation's first steps, and DFT finished it. No distortion of lower symmetry was looked for, except any that an order of spins or orbitals brings, so the crystal may be unstable against one.", "The values with spin–orbit coupling rest on a further run, with no atom moved. All the others leave it out. In our tests on six compounds, our DFT code and VASP differed by 0.01 eV per atom on average in the coupling's effect on the formation energy.", "The hull is built from a list of measured and predicted phases of these elements, in the same method. Most of those were relaxed by a learned potential and then loosely by DFT, which in a few left the potential's cell as it was.", "In our tests the cohesive energies of 22 transition metals missed by 0.4 eV per atom on average, and a compound carries its elements' errors in proportion.", "The states at the Fermi level are averaged over about 0.1 eV.", "A label such as La1 counts that element's sites, in the structure's order.", "The formation energy is relative to double hcp La, fcc Au and diamond Ge.", "Our list of phases has no other structure of this formula, so none was compared."], "structure": {"cell": {"a": 5.264, "b": 7.549, "c": 16.198}, "sites": [["La", "4g", 0, 0.2557, 0], ["La", "8l", 0, 0.2459, 0.3365], ["Au", "2b", 0, 0.5, 0.5], ["Au", "4i", 0, 0, 0.1672], ["Au", "4j", 0.5, 0, 0.3195], ["Ge", "2c", 0.5, 0.5, 0]], "relaxed_in": "r²SCAN", "before_relaxation": {"source": "a calculated one from the Alexandria database", "space_group": "Immm", "cell": {"a": 5.315, "b": 7.586, "c": 16.082}, "sites": [["La", "4g", 0, 0.2551, 0], ["La", "8l", 0, 0.2474, 0.3357], ["Au", "2b", 0, 0.5, 0.5], ["Au", "4i", 0, 0, 0.167], ["Au", "4j", 0.5, 0, 0.3263], ["Ge", "2c", 0.5, 0.5, 0]]}}, "values": {"formation_energy_eV_per_atom": -0.84, "energy_above_hull_meV_per_atom": 75, "cohesive_energy_eV_per_atom": 4.56, "band_gap_eV": 0.0, "states_at_fermi_level_per_eV_per_atom": 0.73, "unenhanced_sommerfeld_coefficient_mJ_per_K2_per_mol_of_atoms": 1.73, "density_g_per_cm3": 9.76, "volume_Å3_per_atom": 26.82, "magnetic_order": "none", "formation_energy_with_spin_orbit_eV_per_atom": -0.853, "band_gap_with_spin_orbit_eV": 0.0, "states_at_fermi_level_with_spin_orbit_per_eV_per_atom": 0.73, "dimensions_of_bonding": 3, "is_polar": false, "nearest_neighbours_Å": {"La–Au": 3.17, "La–Ge": 3.21}, "neighbours": {"La1": "2 Ge at 3.21 Å, 6 Au (2 at 3.26, 2 at 3.33 and 2 at 3.46 Å) and 6 La (1 at 3.69, 4 at 3.73 and 1 at 3.86 Å)", "La2": "7 Au at 3.17 to 3.31 Å, 1 Ge at 3.23 Å and 6 La at 3.71 to 3.85 Å", "Au1": "8 La (4 at 3.26 and 4 at 3.27 Å) [cube]", "Au2": "8 La (4 at 3.26, 2 at 3.31 and 2 at 3.33 Å) and 2 Au at 3.61 Å", "Au3": "8 La (2 at 3.17, 4 at 3.23 and 2 at 3.46 Å) and 2 Au at 3.61 Å", "Ge": "8 La (4 at 3.21 and 4 at 3.23 Å) [cube]"}, "shortest_distances_of_other_pairs_Å": {"Au–Ge": 3.77}, "lowest_mixture_of_other_formulas": [{"formula": "LaAu", "space_group": "Cmcm", "share_of_atoms": 0.792, "formation_energy_eV_per_atom": -0.9, "structure_is_from": "the Materials Project"}, {"formula": "La4Ge3", "space_group": "I-43d", "share_of_atoms": 0.146, "formation_energy_eV_per_atom": -0.974, "structure_is_by_analogy": true}, {"formula": "LaAuGe", "space_group": "P6_3mc", "share_of_atoms": 0.062, "formation_energy_eV_per_atom": -0.977, "structure_is_from": "the Materials Project"}], "energy_above_that_mixture_meV_per_atom": 75}, "notes_on_the_results": {"notes": ["No lower state came from starting with parallel or opposed spins."]}, "run_times": {"relaxation_and_ground_state": ["The learned potential PET-MAD, first guess at the structure, which DFT may not use (12 atoms): 16 s on 4 vCPUs (AMD EPYC).", "Our DFT code, r²SCAN single point, 8 runs (12 atoms): from 17 s (36 k-points, spin-polarised) to 49 s (120 k-points, spin-polarised, light settings) on 4 vCPUs, summing to 4.5 min.", "Our DFT code, r²SCAN single point, 3 runs: from 13 s (12 atoms, 320 k-points) to 49 s (24 atoms, 60 k-points, spin-polarised, light settings) on 16 vCPUs, summing to 79 s.", "Our DFT code, r²SCAN relaxation, 2 runs (12 atoms, 4 steps): 14 s (320 k-points) and 32 s (135 k-points) on 16 vCPUs.", "Our DFT code, r²SCAN single point with band energies (12 atoms, 144 k-points, bands at 136 k-points): 17 s on 16 vCPUs (AMD EPYC).", "Our DFT code, r²SCAN single point with density of states (12 atoms, 72 k-points, 576-point k-mesh for the density of states): 24 s on 16 vCPUs (Intel Xeon).", "Our DFT code, r²SCAN+SOC single point with density of states (12 atoms, 72 k-points, 576-point k-mesh for the density of states): 38 s on 16 vCPUs (AMD EPYC).", "Together these used 74 vCPU-minutes."]}}